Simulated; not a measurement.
{"formula": "Pd3Au2In4", "space_group": "C2/m", "property": "Mössbauer parameters", "of": {"nucleus": "197Au"}, "method": {"name": "r²SCAN", "program": "dft", "known_error": "Those of linear gold(I) were 11 to 38% too small, and those of square-planar gold(III) up to 1.9 mm/s off, most of all where the measured one is near zero."}, "notes": ["Spin–orbit coupling is left out, which can move the gradients at and beside Au and In. In our tests it moved some heavy elements' by next to nothing, and Bi's in Bi₂Se₃ by over half.", "Where the asymmetry is near 1, the signs and Vzz's axis say little."], "structure": {"cell": {"a": 10.011, "b": 3.313, "c": 10.723, "beta": 108.66}, "sites": [["Pd", "2a", 0, 0, 0], ["Pd", "4i", 0.3726, 0, 0.3876], ["Au", "4i", 0.33, 0, 0.7966], ["In", "4i", 0.0989, 0, 0.396], ["In", "4i", 0.3624, 0, 0.1249]], "relaxed_in": "r²SCAN", "starting_structure": "a calculated one from the Alexandria database"}, "values": {"sites": {"Au": {"isomer_shift_mm_per_s": null, "quadrupole_splitting_mm_per_s": 1.87, "Vzz_1e21_V_per_m2": 15.9, "asymmetry": 0.83, "Vzz_axis": "at 81° to its shortest bond (to Pd)"}}}, "ground_state": {"method": "r²SCAN", "program": "dft", "energy_above_hull_meV_per_atom": 66, "magnetic_order": "none"}, "notes_on_the_results": {"notes": ["The parameters are for atoms at rest. Velocities are for the γ ray of 77.3 keV. The splitting has the sign of eQVzz, for the ground level's tabulated quadrupole moment Q of +547 mb (Stone, IAEA, INDC(NDS)-0833, 2021).", "At Au the isomer shift comes out as +1.39 mm/s.", "By Löwdin's projections in the DFT code, Au's d orbitals hold 9.67 electrons, and dxy + dx²−y² − (dxz + dyz)/2 − dz² is +0.05, with z along the axis of Vzz. These counts move charge from anions to cations, so they compare only between sites with like neighbours, and to about 0.03 electron. A positive imbalance makes Vzz more positive, but uneven p orbitals, which aren't counted, often outweigh it.", "The isomer shift is against a source in Pt, from the density at the nucleus by a straight line that is fitted to the measured shifts of 12 sites. It misses those by nearly a fifth of their range, so the shift isn't given as a value."]}, "run_times": {"this_property": ["r²SCAN single point with electric field gradients (9 atoms, 2,625 k-points): 79 s on 16 vCPUs (Intel Xeon).", "r²SCAN single point with electric field gradients on a coarser k-mesh as a check (9 atoms, 1,152 k-points): 1.8 min on 4 vCPUs (Intel Xeon).", "r²SCAN single point (9 atoms, 540 k-points): 15 s on 16 vCPUs (AMD EPYC).", "Together these used 32 vCPU-minutes."]}}